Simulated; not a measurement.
{"formula": "ScAuGe", "space_group": "P6_3mc", "property": "surface energy and work function", "of": {"face": "(1 0 -1 2)", "terminations": ["Au, with Ge at 0.52 Å and 2 Sc at 0.70 Å beneath it as cut", "Ge, with Au at 0.52 Å and 2 Sc at 0.67 Å beneath it as cut"]}, "method": {"name": "r²SCAN on a slab", "program": "dft", "known_error": "In our r²SCAN tests, work functions were 0.2 eV too low on average and up to 0.7 (37 faces of 16 crystals), and five elements' mean surface energies within 21% of measurement; compounds' are untested."}, "notes": ["The surface stress is rough: in our test on one face of a metal, it went from 0.8 to 1.9 N/m with the mesh and the thickness.", "The cut breaks 13.6 Sc–Au (2.84 to 3.27 Å), 13.6 Sc–Ge (2.86 to 3.24 Å), 9.1 Au–Ge (2.60 to 2.75 Å) and 4.5 Sc–Sc (3.46 Å) bonds per nm², for the two new faces together.", "The slab's two sides differ, so its energy and stress are their means, and any pair of numbers is in the order of the terminations.", "The slab is bare and stoichiometric. A learned potential (PET-OMat) chose its cut and starting positions, from which r²SCAN relaxed it, with its middle held. A reconstruction may have been missed, and no other thickness was tried.", "The values leave out spin–orbit coupling."], "structure": {"cell": {"a": 4.324, "c": 6.914}, "sites": [["Sc", "2a", 0, 0, 0], ["Au", "2b", "1/3", "2/3", 0.1949], ["Ge", "2b", "1/3", "2/3", 0.7979]], "relaxed_in": "r²SCAN", "starting_structure": "a measured one from the Crystallography Open Database", "slab": {"atoms": 30, "thickness_A": 12.7, "surface_cell": {"a": 4.32, "b": 10.19, "gamma": 90.0}}}, "values": {"mean_surface_energy_J_per_m2": 1.26, "work_function_eV": [4.05, 4.31], "mean_tensile_surface_stress_averaged_over_directions_N_per_m": 1.4, "outer_atoms_move_out_from_slab_middle_A": [{"Au": -0.42}, {"Ge": -0.05}]}, "ground_state": {"method": "r²SCAN", "program": "dft", "energy_above_hull_meV_per_atom": 0, "magnetic_order": "none"}, "notes_on_the_results": {"notes": ["Another cut of this face gives 1.27 J/m², as the mean of its two sides."]}, "run_times": {"this_property": ["The learned potential PET-OMat, first guess at the structure, which DFT may not use (6 atoms): 7 s on 4 vCPUs (AMD EPYC).", "The learned potential PET-OMat, screening and relaxations of candidate slabs, 3 runs (at most 112 atoms): from 33 s (1 face) to 3.3 min (12 faces) on 16 vCPUs, summing to 4.7 min.", "r²SCAN relaxation in a fixed cell, 6 runs (cell with vacuum): from 13 s (12 atoms, 81 k-points, 5 steps) to 7.8 min (60 atoms, 20 k-points, 9 steps) on 16 vCPUs (AMD EPYC), summing to 15 min.", "r²SCAN single point, 7 runs: from 37 s (12 atoms, 1,040 k-points) to 3.6 min (60 atoms, 42 k-points, cell with vacuum) on 16 vCPUs, summing to 12 min.", "r²SCAN single point, 4 runs: from 18 s (6 atoms, 1,690 k-points) to 80 s (6 atoms, 1,872 k-points) on 4 vCPUs (AMD EPYC), summing to 3.4 min.", "Together these used 8.5 vCPU-hours.", "These runs were for 6 cuts of its faces together."]}}